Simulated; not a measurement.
{"formula": "KNiCl3", "space_group": "P6_3cm", "property": "piezoelectric response", "method": {"name": "r²SCAN+U (U = 2.4 eV on Ni), from the Berry phases and stresses of strained cells, the Born charges and the vibrations at Γ, at 0 K, with those charges from Berry phases, and with the electronic permittivity in HSE06, in its magnetic order and averaged over that order's domains", "program": "dft", "known_error": "In our tests of r²SCAN on three crystals like wurtzite, d₃₃ was 2 to 20% from the measured one, and a soft crystal's coefficients, or those whose electrons' and atoms' parts largely cancel, can be much further off; none of those tests was on a magnet."}, "notes": ["Perturbation theory here doesn't take r²SCAN with spin, so the electronic permittivity, on which k² and g rest in part, is HSE06's. In our tests HSE06's electronic permittivity was 5% below the measured one in MnO, and 7 to 25% below PBEsol+U's in four oxides.", "The coefficients are the independent ones of one structural domain, in Voigt's notation, with x along a and y in the plane of a and b. e is for a held strain, and d for a free crystal. Both change sign in the inverted crystal.", "The remaining notes are on the crystal's structure and ground state.", "In our tests on five chlorides and bromides, the gap in r²SCAN with a U was up to 1.5 eV too narrow.", "r²SCAN+U can choose the wrong magnetic order, or give one to a crystal that really has none."], "caution": "Some of these results are doubtful; see the notes after them.", "values": {"largest_longitudinal_e_C_per_m2": 0.26, "largest_longitudinal_d_pC_per_N": 5.1, "largest_shear_d_pC_per_N": null, "size_of_hydrostatic_d_pC_per_N": 3.8, "largest_longitudinal_g_mV_m_per_N": 62.5, "largest_thickness_coupling_k2_percent": null, "largest_shear_thickness_coupling_k2_percent": 0.5, "largest_clamped_film_e31f_C_per_m2": 0.03, "largest_harvesting_figure_GPa": 0.01, "e_C_per_m2": {"e15": -0.04, "e31": -0.02, "e33": -0.26}, "d_pC_per_N": null, "elastic_constants_GPa": {"C11": 34.7, "C12": 13.2, "C13": 10.5, "C33": 53.8, "C44": 5.4}}, "structure": {"cell": {"a": 11.813, "c": 5.988}, "sites": [["K", "6c", 0.3355, 0, 0], ["Ni", "2a", 0, 0, 0.1587], ["Ni", "4b", "1/3", "2/3", 0.3157], ["Cl", "6c", 0.1604, 0, 0.4058], ["Cl", "12d", 0.1737, 0.5056, 0.5677]], "relaxed_in": "r²SCAN+U (U = 2.4 eV on Ni)", "starting_structure": "a measured one from the Crystallography Open Database"}, "ground_state": {"method": "r²SCAN+U", "program": "dft", "energy_above_hull_meV_per_atom": 0, "magnetic_order": "antiferromagnetic"}, "notes_on_the_results": {"notes": ["Strain coefficients, for a free crystal, as calculated but too unsure to count: d₁₅ = −7.2, d₃₁ = 0.6 and d₃₃ = −5.1 pC/N.", "The longitudinal e is largest in size along c, at −0.26 C/m². Of that, 0.00 comes from the electrons with the atoms held, and −0.26 from the atoms' shifts, to which the vibration at 64 cm⁻¹ (84% K, by kinetic energy) gives −0.15.", "The coupling k² of a plate's longitudinal thickness vibration is too unsure to count as a result, since a strain or a vibration is so soft that a small error in its stiffness would change it by more than a quarter. A shear thickness vibration's k² is up to 0.5%, with the normal along any direction 63° from c. Its motion is along (x, y, z) = (−0.38, 0.00, 0.93) if the normal lies between x and z, with an e of 0.07 C/m² in size and a stiffness at zero field of 12.8 GPa. The static permittivity along that normal is 8.6.", "In a film that its substrate holds in the plane, the transverse coefficient e₃₁,f, which is the charge on its faces for a stretch in the plane, is up to 0.03 C/m² in size, with the film's normal along c. The harvesting figure e₃₁,f²/ε is under 0.1 GPa.", "The strain coefficients d are too unsure to count one by one, since together they would change by more than a quarter with C₁₁, C₂₂, … C₆₆ each 1 GPa stiffer and the vibrations stiffer by their likely error. Most of that change comes from the vibrations, the lowest of which is at 11 cm⁻¹. So stiffened, the largest shear coefficient would be 5.1 pC/N. The largest longitudinal d is less sensitive, and is 5.1 pC/N in size, with the field along c. A plate's largest voltage coefficient g is less sensitive, and is 62.5 mV m/N in size, with the field along c. The hydrostatic coefficient, which is the polarisation that an equal pressure on all sides gives, is less sensitive, and is 3.8 pC/N in size. For a field along the polar axis, in whichever sense gives the larger result, the least of the three principal strain coefficients is −0.6 pC/N. That is no further from zero than its error of 0.8 pC/N, so its sign isn't settled.", "Those oversensitive figures came out as follows: the longitudinal k² 1.5% and the largest shear coefficient 7.2 pC/N.", "The lowest vibration at Γ, at 11 cm⁻¹, is too near zero to tell whether the crystal would distort.", "A comparison in PBEsol, with a U of 6.2 eV on Ni, on the crystal relaxed again, gave no result. The lowest vibration at Γ has a frequency of 11i cm⁻¹, which is within its error of zero, so the calculation can't tell whether the crystal would distort. That vibration's kinetic energy is 100% Cl. That relaxation, and any run in PBEsol with phonons or Berry phases, count in this record's times, but not in its values.", "The remaining notes are on the crystal's structure and ground state.", "In rougher runs, whose k-points may differ, another magnetic order lies only 2.3 meV per Ni above the one that is given, and has a gap in r²SCAN+U that is about 0.3 eV narrower."]}, "run_times": {"this_property": ["r²SCAN+U finite-difference Γ-point phonons with their ground state (30 atoms, 16 k-points, spin-polarised): 21 min on 16 vCPUs (Intel Xeon).", "r²SCAN+U single point with Berry-phase polarisation, 36 runs (30 atoms, spin-polarised): from 16 s (16 k-points) to 2.0 min (45 k-points) on 16 vCPUs, summing to 23 min.", "HSE06 single point (30 atoms, 12 k-points, spin-polarised): 2.5 min on 16 vCPUs (Intel Xeon).", "HSE06 DFPT permittivity and Born charges with their ground state (30 atoms, 12 k-points, further k-points of its own for the field's response, spin-polarised): 12 min on 32 vCPUs (Intel Xeon).", "PBEsol+U single point (30 atoms, 16 k-points, spin-polarised): 23 s on 4 vCPUs (AMD EPYC).", "PBEsol+U single point (30 atoms, 112 k-points, spin-polarised): 47 s on 16 vCPUs (AMD EPYC).", "PBEsol+U relaxation (30 atoms, 16 k-points, spin-polarised, 5 steps): 19 s on 16 vCPUs (AMD EPYC).", "PBEsol+U single point with band energies, 2 runs (30 atoms, 112 k-points, spin-polarised): 63 s (bands at 35 k-points) and 85 s (bands at 51 k-points) on 16 vCPUs (AMD EPYC).", "PBEsol+U DFPT Γ-point phonons, permittivity and Born charges with their ground state (30 atoms, 16 k-points, further k-points of its own for the field's response, spin-polarised): 7.0 min on 16 vCPUs (Intel Xeon).", "Together these used 22 vCPU-hours."]}}